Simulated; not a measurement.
{"formula": "Y2Ir2Ge", "space_group": "C2/c", "property": "relaxed structure and formation energy", "method": {"name": "r²SCAN", "program": "dft", "known_error": "On alloys and other crystals with few anions or none in our tests, it missed measured formation enthalpies by 0.05 eV per atom and volumes by 1.5% on average. Its competing phases and elements may have used any of our builds. Put on one zero, their energies agreed within 0.13 meV per atom in nine of ten, but about one magnetic run in fifty ended in another state."}, "notes": ["A learned potential took the relaxation's first steps, and DFT finished it. No distortion of lower symmetry was looked for, except any that an order of spins or orbitals brings, so the crystal may be unstable against one.", "The values with spin–orbit coupling rest on a further run, with no atom moved. All the others leave it out.", "The hull is built from a list of measured and predicted phases of these elements, in the same method. Most of those were relaxed by a learned potential and then loosely by DFT, which in a few left the potential's cell as it was.", "In our tests the cohesive energies of 22 transition metals missed by 0.4 eV per atom on average, and a compound carries its elements' errors in proportion.", "The states at the Fermi level are averaged over about 0.1 eV.", "The formation energy is relative to hcp Y (ferromagnetic in r²SCAN, unlike the real metal; the moments lower that metal by about 40 meV per Y atom), fcc Ir and diamond Ge.", "Our list of phases has no other structure of this formula, so none was compared."], "values": {"formation_energy_eV_per_atom": -0.95, "energy_above_hull_meV_per_atom": 5, "cohesive_energy_eV_per_atom": 6.22, "band_gap_eV": 0.0, "states_at_fermi_level_per_eV_per_atom": 0.66, "unenhanced_sommerfeld_coefficient_mJ_per_K2_per_mol_of_atoms": 1.56, "density_g_per_cm3": 10.49, "volume_Å3_per_atom": 20.1, "magnetic_order": "none", "formation_energy_with_spin_orbit_eV_per_atom": -0.94, "band_gap_with_spin_orbit_eV": 0.0, "states_at_fermi_level_with_spin_orbit_per_eV_per_atom": 0.62, "dimensions_of_bonding": 3, "is_polar": false, "nearest_neighbours_Å": {"Ir–Ge": 2.55, "Y–Ir": 2.9}, "neighbours": {"Y": "6 Ir at 2.90 to 3.06 Å, 4 Ge at 3.22 to 3.37 Å and 5 Y at 3.53 to 3.63 Å", "Ir": "2 Ge at 2.55 and 2.56 Å, 2 Ir at 2.61 and 3.01 Å and 6 Y at 2.90 to 3.06 Å", "Ge": "4 Ir (2 at 2.55 and 2 at 2.56 Å) and 8 Y at 3.22 to 3.37 Å [distorted icosahedron]"}, "lowest_mixture_of_other_formulas": [{"formula": "YIrGe", "space_group": "Pnma", "share_of_atoms": 0.6, "formation_energy_eV_per_atom": -1.017, "structure_is_from": "the Materials Project"}, {"formula": "Y4Ir3", "space_group": "R-3m", "share_of_atoms": 0.28, "formation_energy_eV_per_atom": -0.859, "structure_is_from": "Alexandria"}, {"formula": "YIr2", "space_group": "Fd-3m", "share_of_atoms": 0.12, "formation_energy_eV_per_atom": -0.872, "structure_is_from": "the Materials Project"}], "energy_above_that_mixture_meV_per_atom": 5}, "structure": {"cell": {"a": 9.822, "b": 5.449, "c": 7.704, "beta": 102.9}, "sites": [["Y", "8f", 0.1477, 0.1444, 0.1492], ["Ir", "8f", 0.1336, 0.3651, 0.5003], ["Ge", "4e", 0, 0.6358, 0.25]], "relaxed_in": "r²SCAN", "before_relaxation": {"source": "a calculated one from the Alexandria database", "space_group": "C2/c", "cell": {"a": 9.882, "b": 5.496, "c": 7.73, "beta": 102.96}, "sites": [["Y", "8f", 0.1477, 0.1433, 0.1494], ["Ir", "8f", 0.134, 0.3668, 0.4994], ["Ge", "4e", 0, 0.641, 0.25]]}}, "notes_on_the_results": {"notes": ["The relaxed crystal is itself among the listed phases, one from Alexandria.", "No lower state came from starting with parallel or opposed spins."]}, "run_times": {"relaxation_and_ground_state": ["The learned potential PET-MAD, first guess at the structure, which DFT may not use (10 atoms): 17 s on 4 vCPUs (Intel Xeon).", "r²SCAN single point, 11 runs: from 11 s (10 atoms, 192 k-points, light settings) to 66 s (20 atoms, 96 k-points, spin-polarised, light settings) on 4 vCPUs, summing to 6.8 min.", "r²SCAN relaxation (10 atoms, 200 k-points, 8 steps): 29 s on 4 vCPUs (Intel Xeon 6975P-C).", "r²SCAN single point with band energies (10 atoms, 200 k-points, bands at 297 k-points): 35 s on 4 vCPUs (Intel Xeon 6975P-C).", "r²SCAN single point with density of states (10 atoms, 108 k-points, 864-point k-mesh for the density of states): 7 s on 16 vCPUs (Intel Xeon).", "r²SCAN+SOC single point with density of states (10 atoms, 108 k-points, 864-point k-mesh for the density of states): 4 s on one H100 GPU.", "Together these used 35 vCPU-minutes and 4 s of an H100."]}}